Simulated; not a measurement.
{"material": "I4/mcm Cr₅B₃(001) on Pnnm NiSb₂(010)", "family": "joints between two conductors", "design": {"substrate": "NiSb2", "film": "Cr5B3", "fit": 1}, "method": "One abrupt interface between two stoichiometric slabs in vacuum, at 0 K, with the film strained to the substrate. Each crystal was relaxed beforehand in r²SCAN+rVV10 in VASP. The learned potential PET-MAD ranked its faces and endings, and with D3 chose the arrangement, and but for a ferromagnet set the film's thinning and inner displacements and each slab's far face, which DFT holds as they are. r²SCAN+rVV10 in our DFT code (PAW, 480 eV, dipole correction) relaxed up to 6 Å on each side of the interface, and the same atoms of each slab alone, for up to three pairs of endings. The values are those of the pair with the highest work of separation less what its two cuts cost in the potential.", "check_against_measurements": {"summary": "The works were compared with published values for 30 pairs. The 6 pairs of solid elements, whose values rest on estimated surface energies, were 0.27 J/m² off (root mean square), but the 24 of a metal on a carbide, nitride or boride, mostly measured as liquid drops and then raised by 28% (the median by which the solid metals' calculated surface energies exceed their liquids' measured surface tensions), were 1.3 J/m² too high on average, and their differences hardly beat predicting none (1.15 against 1.26 J/m²). The work functions of 41 faces, nearly all of elements, were 0.31 eV off, and 0.11 eV too low on average. Works between other compounds, and the distance, are unchecked. About a fifth of the library was added after this comparison: most of its magnets, ordered alloys and semimetals, every crystal of over 24 atoms, and those with Pr, Nd or a noble gas.", "properties": {"work of separation": {"bar": "missed, with an error in a change of 1.18 J/m², against a bar of 0.45 and 1.44 for predicting no change", "least_change_taken_as_resolved": "1.45 J/m²"}, "contact potential": {"bar": "missed, with an error in a change of 0.41 eV, against a bar of 0.30 and 0.82 for predicting no change", "least_change_taken_as_resolved": "0.45 eV"}}}, "known_limit": "Where a line on other endings gives only their values, their warnings weren't printed. Such an ending may have a field, charge in its bands, next to no gap or rearranged atoms, as about half of those in a test of junctions did.", "warnings": ["Nothing tests whether the two crystals would react, or whether this interface could be grown. Other faces, endings or oxygen contents can give very different values."], "caution": "Some of these results are doubtful; see the notes after them.", "substrate": {"formula": "NiSb2", "space_group": "Pnnm", "lattice_lengths_A": [5.172, 6.294, 3.848], "face": "(010)", "cells_in_the_ending": 1, "outer_planes_before_relaxing": "Sb, Ni at 0.9 Å, Sb at 1.8 Å", "bare_work_function_eV": 4.71}, "film": {"formula": "Cr5B3", "space_group": "I4/mcm", "lattice_lengths_A": [5.404, 5.404, 9.836], "face": "(001)", "cells_in_the_ending": 1, "outer_planes_before_relaxing": "Cr₄, Cr₂B₄ at 1.4 Å, Cr₄ at 2.9 Å", "bare_work_function_eV": 4.39}, "fit": "4 cells of Cr₅B₃(001) on 6 of NiSb₂(010), with [110] along [001], in 119.4 Å² and 264 atoms; the film is strained by +1.5% and +0.7% in the plane and −0.5% along its normal", "values": {"work_of_separation_J_per_m2": 3.42, "shortest_distance_across_A": 2.48, "contact_potential_eV": -0.32}, "standard_errors": {}, "definitions": {"work_of_separation_J_per_m2": "The energy to part the interface into two relaxed slabs, with the film still strained.", "shortest_distance_across_A": "The shortest distance between an atom of the substrate and one of the film.", "contact_potential_eV": "The film's work function less the substrate's, on the bare faces that join."}, "search": ["the learned potential PET-MAD, with D3's dispersion, relaxed 30 placings of 3 pairs of endings, and has a work of separation of 3.56 J/m² for this one", "NiSb₂ ends, before relaxing and in one cell of its face, in Sb, Ni at 0.9 Å, Sb at 1.8 Å", "Cr₅B₃ ends, before relaxing and in one cell of its face, in Cr₄, Cr₂B₄ at 1.4 Å, Cr₄ at 2.9 Å"], "other_endings": ["in the same DFT with Cr₅B₃ ending in B, Cr₄ at 1.0 Å, Cr₂B₄ at 2.5 Å, which ranks 0.85 J/m² behind: contact potential +0.20 eV and work of separation 2.59 J/m²", "in the same DFT with Cr₅B₃ ending in B₂, Cr₄ at 1.0 Å, Cr₂B₄ at 2.5 Å, which ranks 1.13 J/m² behind: contact potential +0.71 eV and work of separation 2.29 J/m²"], "bonding": "shortest distance across 2.48 Å (Cr–Ni, the film's atom first); contacts within 1.17 times their covalent radii and 0.7 Å of both atoms' shortest: Cr–Ni 12.6 per nm² at 2.48–3.06 Å, Cr–Sb 31.8 per nm² at 2.54–3.14 Å", "structure": {"cell_A": [[7.696, 0.0, 0.0], [0.0, 15.516, 0.0], [0.0, 0.0, 40.32]], "symbols": "Sb Ni Sb Sb Ni Sb Sb Ni Sb Sb Ni Sb Sb Ni Sb Sb Ni Sb Sb Ni Sb Sb Ni Sb Sb Ni Sb Sb Ni Sb Sb Ni Sb Sb Ni Sb Sb Ni Sb Sb Ni Sb Sb Ni Sb Sb Ni Sb Sb Ni Sb Sb Ni Sb Sb Ni Sb Sb Ni Sb Sb Ni Sb Sb Ni Sb Sb Ni Sb Sb Ni Sb B B Cr Cr Cr Cr Cr Cr B B B B Cr Cr Cr Cr B B Cr Cr Cr Cr Cr Cr B B B B Cr Cr Cr Cr B B Cr Cr Cr Cr Cr Cr B B B B Cr Cr Cr Cr B B Cr Cr Cr Cr Cr Cr B B B B Cr Cr Cr Cr B B Cr Cr Cr Cr Cr Cr B B B B Cr Cr Cr Cr B B Cr Cr Cr Cr Cr Cr B B B B Cr Cr Cr Cr B B Cr Cr Cr Cr Cr Cr B B B B Cr Cr Cr Cr B B Cr Cr Cr Cr Cr Cr B B B B Cr Cr Cr Cr B B Cr Cr Cr Cr Cr Cr B B B B Cr Cr Cr Cr B B Cr Cr Cr Cr Cr Cr B B B B Cr Cr Cr Cr B B Cr Cr Cr Cr Cr Cr B B B B Cr Cr Cr Cr B B Cr Cr Cr Cr Cr Cr B B B B Cr Cr Cr Cr", "substrate_atoms": 72, "positions_from_the_learned_potential_A": [[7.69, 3.72, 6.98], [1.92, 2.54, 8.08], [7.7, 0.97, 8.61], [1.92, 3.74, 10.21], [7.7, 0.01, 11.05], [1.92, 1.45, 11.92], [7.69, 4.12, 13.42], [1.93, 2.62, 14.08], [0.0, 1.37, 15.0], [3.85, 3.5, 17.72], [0.0, 0.12, 17.1], [1.84, 1.06, 18.46], [7.69, 8.89, 6.98], [1.92, 7.71, 8.08], [7.7, 6.14, 8.61], [1.92, 8.91, 10.21], [7.7, 5.18, 11.05], [1.92, 6.62, 11.92], [7.69, 9.37, 13.45], [1.92, 7.86, 14.04], [7.69, 6.61, 14.96], [1.95, 9.25, 18.07], [1.93, 5.06, 18.66], [3.85, 6.51, 17.89], [7.69, 14.06, 6.98], [1.92, 12.88, 8.08], [7.7, 11.31, 8.61], [1.92, 14.09, 10.21], [7.7, 10.35, 11.05], [1.92, 11.79, 11.92], [0.0, 14.39, 13.31], [1.93, 12.9, 14.2], [0.0, 11.55, 15.35], [1.94, 14.33, 16.19], [0.0, 11.07, 17.96], [1.97, 12.68, 18.42], [3.85, 3.72, 6.98], [5.77, 2.54, 8.08], [3.85, 0.97, 8.61], [5.77, 3.74, 10.21], [3.85, 0.01, 11.05], [5.77, 1.45, 11.92], [3.85, 4.11, 13.42], [5.76, 2.62, 14.08], [3.85, 1.33, 15.13], [0.0, 3.71, 17.72], [3.85, 0.03, 17.41], [5.86, 1.06, 18.46], [3.85, 8.89, 6.98], [5.77, 7.71, 8.08], [3.85, 6.14, 8.61], [5.77, 8.91, 10.21], [3.85, 5.18, 11.05], [5.77, 6.62, 11.92], [3.85, 9.36, 13.43], [5.77, 7.86, 14.04], [3.85, 6.6, 14.96], [5.74, 9.25, 18.08], [5.78, 5.06, 18.66], [7.69, 6.76, 17.94], [3.85, 14.06, 6.98], [5.77, 12.88, 8.08], [3.85, 11.31, 8.61], [5.77, 14.09, 10.21], [3.85, 10.35, 11.05], [5.77, 11.79, 11.92], [3.85, 14.42, 13.34], [5.77, 12.9, 14.2], [3.85, 11.52, 15.32], [5.75, 14.33, 16.19], [3.85, 10.99, 17.85], [5.73, 12.68, 18.42], [1.93, 5.0, 33.34], [5.78, 5.0, 33.34], [1.4, 3.06, 32.75], [0.0, 5.53, 32.74], [2.45, 6.94, 32.75], [3.85, 4.47, 32.74], [5.77, 5.0, 31.2], [1.93, 5.0, 31.2], [0.89, 6.94, 31.35], [2.96, 3.06, 31.35], [3.85, 6.05, 31.35], [0.0, 3.95, 31.35], [2.53, 6.94, 29.86], [3.85, 4.39, 29.86], [1.32, 3.06, 29.86], [0.0, 5.61, 29.87], [5.77, 5.0, 28.84], [1.93, 5.0, 28.85], [1.32, 6.94, 27.83], [3.85, 5.61, 27.83], [2.53, 3.06, 27.83], [0.0, 4.39, 27.83], [1.93, 5.0, 26.4], [5.78, 5.0, 26.4], [0.91, 3.06, 26.4], [2.94, 6.94, 26.4], [0.0, 6.03, 26.4], [3.85, 3.98, 26.4], [2.53, 3.06, 24.97], [0.0, 4.39, 24.97], [1.32, 6.94, 24.96], [3.85, 5.61, 24.97], [1.93, 5.0, 23.94], [5.77, 5.0, 23.94], [1.33, 3.06, 22.92], [0.0, 5.62, 22.94], [2.53, 6.95, 22.93], [3.85, 4.4, 22.92], [5.77, 5.02, 21.41], [1.93, 5.02, 21.42], [0.89, 6.96, 21.47], [2.96, 3.07, 21.46], [3.85, 6.1, 21.46], [0.0, 3.95, 21.51], [2.48, 7.06, 20.08], [3.85, 4.46, 20.13], [1.31, 3.07, 20.07], [0.0, 5.54, 20.16], [1.93, 12.76, 33.34], [5.78, 12.76, 33.34], [1.4, 10.82, 32.75], [0.0, 13.29, 32.74], [2.45, 14.7, 32.75], [3.85, 12.23, 32.74], [5.77, 12.76, 31.2], [1.93, 12.76, 31.2], [0.89, 14.7, 31.35], [2.96, 10.82, 31.35], [3.85, 13.81, 31.35], [0.0, 11.71, 31.35], [2.53, 14.7, 29.86], [3.85, 12.15, 29.86], [1.32, 10.82, 29.86], [0.0, 13.37, 29.87], [5.77, 12.76, 28.84], [1.93, 12.76, 28.85], [1.32, 14.7, 27.83], [3.85, 13.37, 27.83], [2.53, 10.82, 27.83], [0.0, 12.15, 27.83], [1.93, 12.76, 26.4], [5.78, 12.76, 26.4], [0.91, 10.82, 26.4], [2.94, 14.7, 26.4], [0.0, 13.79, 26.4], [3.85, 11.73, 26.4], [2.53, 10.82, 24.97], [0.0, 12.15, 24.97], [1.32, 14.7, 24.96], [3.85, 13.37, 24.97], [1.93, 12.76, 23.97], [5.77, 12.76, 23.97], [1.33, 10.82, 22.98], [0.0, 13.37, 22.96], [2.53, 14.7, 22.95], [3.85, 12.14, 22.97], [5.77, 12.74, 21.55], [1.93, 12.74, 21.55], [0.91, 14.67, 21.49], [2.96, 10.81, 21.52], [3.85, 13.78, 21.54], [0.0, 11.72, 21.54], [2.57, 14.64, 20.13], [3.85, 12.15, 20.18], [1.31, 10.79, 20.18], [0.0, 13.3, 20.15], [5.77, 8.88, 33.34], [1.93, 8.88, 33.34], [5.25, 6.94, 32.75], [3.85, 9.41, 32.74], [6.3, 10.82, 32.75], [0.0, 8.35, 32.74], [1.93, 8.88, 31.2], [5.77, 8.88, 31.2], [4.74, 10.82, 31.35], [6.81, 6.94, 31.35], [0.0, 9.93, 31.35], [3.85, 7.83, 31.35], [6.38, 10.82, 29.86], [0.0, 8.27, 29.86], [5.17, 6.94, 29.86], [3.85, 9.49, 29.87], [1.93, 8.88, 28.84], [5.77, 8.88, 28.85], [5.17, 10.82, 27.83], [0.0, 9.49, 27.83], [6.38, 6.94, 27.83], [3.85, 8.27, 27.83], [5.77, 8.88, 26.4], [1.93, 8.88, 26.4], [4.76, 6.94, 26.4], [6.79, 10.82, 26.4], [3.85, 9.91, 26.4], [0.0, 7.85, 26.4], [6.38, 6.94, 24.97], [3.85, 8.27, 24.97], [5.17, 10.82, 24.96], [0.0, 9.49, 24.97], [5.77, 8.87, 23.96], [1.93, 8.87, 23.96], [5.17, 6.94, 22.93], [3.85, 9.48, 22.95], [6.38, 10.82, 22.98], [0.0, 8.27, 22.95], [1.92, 8.89, 21.53], [5.78, 8.89, 21.53], [4.75, 10.81, 21.51], [6.81, 6.96, 21.47], [0.0, 9.92, 21.55], [3.85, 7.88, 21.47], [6.39, 10.79, 20.18], [0.0, 8.36, 20.1], [5.22, 7.06, 20.08], [3.85, 9.52, 20.1], [5.77, 1.12, 33.34], [1.93, 1.12, 33.34], [5.25, 14.7, 32.75], [3.85, 1.66, 32.74], [6.3, 3.06, 32.75], [0.0, 0.59, 32.74], [1.93, 1.12, 31.2], [5.77, 1.12, 31.2], [4.74, 3.06, 31.35], [6.81, 14.7, 31.35], [0.0, 2.17, 31.35], [3.85, 0.07, 31.35], [6.38, 3.06, 29.86], [0.0, 0.51, 29.86], [5.17, 14.7, 29.86], [3.85, 1.73, 29.87], [1.93, 1.12, 28.84], [5.77, 1.12, 28.85], [5.17, 3.06, 27.83], [0.0, 1.73, 27.83], [6.38, 14.7, 27.83], [3.85, 0.51, 27.83], [5.77, 1.12, 26.4], [1.93, 1.12, 26.4], [4.76, 14.7, 26.4], [6.79, 3.06, 26.4], [3.85, 2.15, 26.4], [0.0, 0.1, 26.4], [6.38, 14.7, 24.97], [3.85, 0.52, 24.97], [5.17, 3.06, 24.96], [0.0, 1.73, 24.97], [5.78, 1.13, 23.95], [1.93, 1.13, 23.95], [5.17, 14.7, 22.95], [3.85, 1.74, 22.92], [6.37, 3.06, 22.92], [0.0, 0.51, 22.94], [1.93, 1.12, 21.5], [5.77, 1.12, 21.5], [4.74, 3.07, 21.45], [6.8, 14.67, 21.49], [0.0, 2.15, 21.46], [3.85, 0.08, 21.49], [6.39, 3.07, 20.07], [0.0, 0.46, 20.15], [5.14, 14.64, 20.13], [3.85, 1.7, 20.08]], "relaxed_positions_A": [[7.69, 3.72, 6.98], [1.92, 2.54, 8.08], [7.7, 0.97, 8.61], [1.92, 3.74, 10.21], [7.7, 0.01, 11.05], [1.92, 1.45, 11.92], [7.7, 4.14, 13.41], [1.94, 2.64, 14.05], [0.0, 1.41, 15.01], [3.85, 3.51, 17.78], [0.0, 0.09, 17.08], [1.83, 1.07, 18.45], [7.69, 8.89, 6.98], [1.92, 7.71, 8.08], [7.7, 6.14, 8.61], [1.92, 8.91, 10.21], [7.7, 5.18, 11.05], [1.92, 6.62, 11.92], [7.7, 9.36, 13.43], [1.92, 7.87, 14.06], [7.7, 6.66, 15.02], [1.96, 9.24, 18.16], [1.93, 5.08, 18.7], [3.85, 6.5, 17.91], [7.69, 14.06, 6.98], [1.92, 12.88, 8.08], [7.7, 11.31, 8.61], [1.92, 14.09, 10.21], [7.7, 10.35, 11.05], [1.92, 11.79, 11.92], [0.0, 14.4, 13.31], [1.94, 12.9, 14.18], [0.0, 11.55, 15.35], [1.96, 14.33, 16.17], [0.0, 11.1, 18.0], [1.98, 12.72, 18.44], [3.85, 3.72, 6.98], [5.77, 2.54, 8.08], [3.85, 0.97, 8.61], [5.77, 3.74, 10.21], [3.85, 0.01, 11.05], [5.77, 1.45, 11.92], [3.85, 4.13, 13.4], [5.76, 2.64, 14.05], [3.85, 1.34, 15.13], [0.0, 3.72, 17.78], [3.85, -0.01, 17.43], [5.87, 1.07, 18.45], [3.85, 8.89, 6.98], [5.77, 7.71, 8.08], [3.85, 6.14, 8.61], [5.77, 8.91, 10.21], [3.85, 5.18, 11.05], [5.77, 6.62, 11.92], [3.85, 9.35, 13.41], [5.77, 7.87, 14.06], [3.85, 6.64, 15.0], [5.74, 9.24, 18.16], [5.77, 5.08, 18.7], [7.7, 6.74, 17.94], [3.85, 14.06, 6.98], [5.77, 12.88, 8.08], [3.85, 11.31, 8.61], [5.77, 14.09, 10.21], [3.85, 10.35, 11.05], [5.77, 11.79, 11.92], [3.85, 14.45, 13.33], [5.76, 12.9, 14.18], [3.85, 11.53, 15.32], [5.74, 14.33, 16.17], [3.85, 11.0, 17.89], [5.72, 12.72, 18.44], [1.93, 5.02, 33.36], [5.77, 5.02, 33.36], [1.4, 3.08, 32.76], [0.0, 5.55, 32.76], [2.45, 6.96, 32.76], [3.85, 4.49, 32.76], [5.77, 5.02, 31.21], [1.93, 5.02, 31.21], [0.89, 6.96, 31.36], [2.96, 3.08, 31.36], [3.85, 6.07, 31.36], [0.0, 3.97, 31.36], [2.53, 6.96, 29.88], [3.85, 4.41, 29.88], [1.32, 3.08, 29.88], [0.0, 5.63, 29.88], [5.77, 5.02, 28.86], [1.93, 5.02, 28.86], [1.32, 6.96, 27.84], [3.85, 5.63, 27.84], [2.53, 3.08, 27.84], [0.0, 4.41, 27.84], [1.93, 5.02, 26.41], [5.77, 5.02, 26.41], [0.91, 3.08, 26.41], [2.94, 6.96, 26.41], [0.0, 6.04, 26.41], [3.85, 3.99, 26.41], [2.53, 3.08, 24.98], [0.0, 4.41, 24.98], [1.32, 6.96, 24.98], [3.85, 5.63, 24.98], [1.93, 5.02, 23.95], [5.77, 5.02, 23.95], [1.33, 3.09, 22.93], [0.0, 5.65, 22.95], [2.53, 6.95, 22.94], [3.85, 4.4, 22.94], [5.77, 5.04, 21.47], [1.93, 5.04, 21.47], [0.89, 6.98, 21.46], [2.96, 3.08, 21.45], [3.85, 6.11, 21.47], [0.0, 3.96, 21.5], [2.48, 7.06, 20.1], [3.85, 4.49, 20.16], [1.34, 3.07, 20.09], [0.0, 5.54, 20.18], [1.93, 12.78, 33.36], [5.77, 12.78, 33.36], [1.4, 10.84, 32.76], [0.0, 13.31, 32.76], [2.45, 14.72, 32.76], [3.85, 12.24, 32.76], [5.77, 12.78, 31.21], [1.93, 12.78, 31.21], [0.89, 14.72, 31.36], [2.96, 10.84, 31.36], [3.85, 13.82, 31.36], [0.0, 11.73, 31.36], [2.53, 14.72, 29.88], [3.85, 12.17, 29.88], [1.32, 10.84, 29.88], [0.0, 13.39, 29.88], [5.77, 12.78, 28.86], [1.93, 12.78, 28.86], [1.32, 14.72, 27.84], [3.85, 13.38, 27.84], [2.53, 10.84, 27.84], [0.0, 12.17, 27.84], [1.93, 12.78, 26.41], [5.77, 12.78, 26.41], [0.91, 10.84, 26.41], [2.94, 14.71, 26.41], [0.0, 13.8, 26.41], [3.85, 11.75, 26.41], [2.53, 10.84, 24.98], [0.0, 12.17, 24.98], [1.32, 14.72, 24.98], [3.85, 13.38, 24.98], [1.93, 12.78, 23.97], [5.77, 12.78, 23.97], [1.31, 10.83, 22.98], [0.0, 13.41, 22.98], [2.53, 14.72, 22.96], [3.85, 12.16, 22.98], [5.77, 12.76, 21.59], [1.93, 12.76, 21.59], [0.91, 14.68, 21.48], [2.96, 10.83, 21.53], [3.85, 13.81, 21.53], [0.0, 11.73, 21.53], [2.54, 14.69, 20.15], [3.85, 12.21, 20.19], [1.36, 10.81, 20.2], [0.0, 13.27, 20.16], [5.77, 8.9, 33.36], [1.93, 8.9, 33.36], [5.24, 6.96, 32.76], [3.85, 9.43, 32.76], [6.3, 10.84, 32.76], [0.0, 8.37, 32.76], [1.93, 8.9, 31.21], [5.77, 8.9, 31.21], [4.74, 10.84, 31.36], [6.81, 6.96, 31.36], [0.0, 9.95, 31.36], [3.85, 7.85, 31.36], [6.38, 10.84, 29.88], [0.0, 8.29, 29.88], [5.17, 6.96, 29.88], [3.85, 9.51, 29.88], [1.93, 8.9, 28.86], [5.77, 8.9, 28.86], [5.17, 10.84, 27.84], [0.0, 9.51, 27.84], [6.38, 6.96, 27.84], [3.85, 8.29, 27.84], [5.77, 8.9, 26.41], [1.93, 8.9, 26.41], [4.76, 6.96, 26.41], [6.79, 10.84, 26.41], [3.85, 9.92, 26.41], [0.0, 7.87, 26.41], [6.38, 6.96, 24.98], [3.85, 8.29, 24.98], [5.17, 10.84, 24.98], [0.0, 9.5, 24.98], [5.78, 8.89, 23.97], [1.93, 8.89, 23.97], [5.17, 6.95, 22.94], [3.85, 9.49, 22.96], [6.39, 10.83, 22.98], [0.0, 8.28, 22.95], [1.92, 8.91, 21.55], [5.78, 8.91, 21.55], [4.74, 10.83, 21.53], [6.81, 6.98, 21.46], [0.0, 9.93, 21.51], [3.85, 7.89, 21.47], [6.34, 10.81, 20.2], [0.0, 8.37, 20.08], [5.22, 7.06, 20.1], [3.85, 9.54, 20.13], [5.77, 1.14, 33.36], [1.93, 1.14, 33.36], [5.24, 14.72, 32.76], [3.85, 1.67, 32.76], [6.3, 3.08, 32.76], [0.0, 0.61, 32.76], [1.93, 1.14, 31.21], [5.77, 1.14, 31.21], [4.74, 3.08, 31.36], [6.81, 14.72, 31.36], [0.0, 2.19, 31.36], [3.85, 0.09, 31.36], [6.38, 3.08, 29.88], [0.0, 0.53, 29.88], [5.17, 14.72, 29.88], [3.85, 1.75, 29.88], [1.93, 1.14, 28.86], [5.77, 1.14, 28.86], [5.17, 3.08, 27.84], [0.0, 1.75, 27.84], [6.38, 14.72, 27.84], [3.85, 0.53, 27.84], [5.77, 1.14, 26.41], [1.93, 1.14, 26.41], [4.76, 14.72, 26.41], [6.79, 3.08, 26.41], [3.85, 2.17, 26.41], [0.0, 0.11, 26.41], [6.38, 14.72, 24.98], [3.85, 0.53, 24.98], [5.17, 3.08, 24.98], [0.0, 1.75, 24.98], [5.77, 1.15, 23.96], [1.93, 1.15, 23.96], [5.17, 14.72, 22.96], [3.85, 1.77, 22.94], [6.37, 3.09, 22.93], [0.0, 0.51, 22.95], [1.93, 1.13, 21.53], [5.77, 1.13, 21.53], [4.75, 3.08, 21.45], [6.8, 14.68, 21.48], [0.0, 2.16, 21.47], [3.85, 0.11, 21.5], [6.36, 3.07, 20.09], [0.0, 0.52, 20.18], [5.16, 14.69, 20.15], [3.85, 1.7, 20.07]], "largest_force_eV_per_A": 0.055}, "notes_on_the_results": {"warnings": ["The interface has rearranged, moving an atom of Ni in NiSb₂ by 2.4 Å. The work includes that, and another search could end elsewhere."]}, "run_times": ["structure search with the learned potential PET-MAD and D3 (264 atoms): 782 s on 16 vCPUs (AMD EPYC).", "r²SCAN+rVV10 relaxation of a slab in our DFT code, 7 runs (72 to 264 atoms): 79 to 1,200 s each on 16 vCPUs (AMD EPYC).", "r²SCAN+rVV10 single point of a slab in our DFT code, 7 runs (72 to 264 atoms): 104 to 590 s each on 16 vCPUs (AMD EPYC, Intel Xeon)."]}